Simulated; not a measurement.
{"title": "Diffusion of Cu through TiC, by C vacancies", "series": ["Cu in conducting carbides, on a non-metal's site", "Guests in TiC, on the C site"], "method": "Plane-wave PAW DFT in our DFT code, in a neutral periodic cell of the ideal crystal, of fixed size, at 0 K, with no zero-point energy or spin–orbit coupling. The learned potential PET-OMat-S 1.0 proposed starting structures, and gives none of the values. r²SCAN relaxed them with quicker settings: a 2×2×2 k-mesh, a smearing of 0.2 eV, coarser grids, larger cores for a host's late metals, and plane waves that fade out around 390 eV. r²SCAN's energies are single points at those structures, on a 6×6×6 mesh (interpolated from a coarser one) with that cutoff at 450 eV and a search for lower electronic and magnetic states, and are extrapolated from a smearing of 0.1 eV to none. PBEsol, RPBE and optB86b-vdW gave single points on the coarse mesh, with spin only where r²SCAN has moments and with those structures stretched to each one's own lattice, and take r²SCAN's correction for the mesh. HSE06 did likewise at r²SCAN's lattice, for r²SCAN's lowest form and highest saddle alone, though a hybrid on so coarse a mesh is unreliable in a conductor.", "search": "The potential found 8 forms and tried 45 paths between them. r²SCAN then made 7 relaxations, screened the saddles that could matter by single points, and made 2 climbing-image elastic bands, from bent starts. No saddle's vibrations were calculated. The search allows one vacancy, within 5.6 Å of the guest, and at most one host atom on a wrong site, so it leaves out clusters of vacancies. This is diffusion through the perfect lattice, while in a real film grain boundaries are often much faster.", "definitions": "The migration barrier is the highest saddle of the lowest path found on which the guest can travel without end, over the defect's lowest form. The pair has to travel as a whole, so the vacancy must also get round the guest, or leave it and come back. A binding energy is positive where the two attract. The activation energies are the highest saddle over the lone guest on its site, with and without the cost of making the vacancy, and hold at low temperature while few guests are paired. But where a vacancy costs less than the binding energy, most guests on these sites are paired in equilibrium, so the one with equilibrium vacancies counts from the pair, and equals the migration barrier. Clusters aren't allowed for. A guest that prefers another sort of site has to pay that difference too. A removed host atom goes to a reservoir at either of two limits. Each is where the host meets that pure element (hexagonal close-packed Ti; diamond) or, if that comes first, where the other element's vacancies cost nothing. Each method has its own limits, which are named as in r²SCAN. These are outer bounds, which ignore antisites, the host's other compounds and any that the guest would form. A relaxation volume is by how much the defect would swell a free crystal, and directions are on the conventional cell's three axes.", "known_errors": "Against measurements, the main method's activation energies with equilibrium vacancies, taken at a pure element's chemical potential or midway between the two and not at these records' narrower limits, were 51% off on average (2.25 eV, and at worst 101% too high, for Mo in MoSi₂) for 10 cases in TiC, ZrC, NbC, NiAl, MoSi₂, TiSi₂, CoSi₂ and TiN, and 9 were too high. That misses our mark for the values. The other functionals erred alike. The cell's size and the search's limits explain a part. The rest, which wasn't tested, is probably that real samples are off stoichiometry, and diffuse by clusters of defects or along boundaries. So diffusion in a real film may be many decades faster. The barrier wasn't checked apart from the other terms. In tests, a final mesh 1.6 times as dense moved 9 barriers by 0.01 eV on average (0.4% of their size, and 0.03 eV at most), and 21 vacancies' formation energies by 0.03 eV on average (1.4% of their size, and 0.13 eV at most). Cells of twice the size moved 14 barriers by 0.09 eV on average (3.0% of their size, and 0.39 eV at most), and 12 vacancies' formation energies by 0.07 eV on average (2.3% of their size, and 0.29 eV at most). VASP in our DFT code's place moved 7 barriers by 0.01 eV on average (0.3% of their size, and 0.02 eV at most), and 4 vacancies' formation energies by 0.01 eV on average (0.3% of their size, and 0.02 eV at most). The search can miss a lower path or form. Of 53 routes that a test searched again, twice as hard and with other potentials, 4 ended with a saddle or a resting form over 0.1 eV lower, and 2 with one that much higher, by up to 23% of the barrier. Binding energies are less sure in proportion. The denser mesh moved 7 of them by 0.03 eV on average (9% of their size, and 0.06 eV at most), and the larger cells moved 10 by 0.04 eV (10%, and 0.14 eV at most).", "host": {"name": "TiC", "structure": "rock salt", "space_group": "Fm-3m (225)", "r²SCAN lattice constants, Å": [4.328, 4.328, 4.328], "r²SCAN bulk modulus, GPa": 263, "supercell": "128 sites, at least 12.24 Å from their images", "formation energy, eV per atom": {"r²SCAN": -1.04, "PBEsol": -0.93, "RPBE": -0.88, "optB86b-vdW": -0.97}, "r²SCAN mean Bader charges, e": {"Ti": 1.79, "C": -1.79}, "r²SCAN chemical potentials, in eV from the pure elements'": {"Ti-rich (where C vacancies cost nothing)": {"Ti": -1.29, "C": -0.8}, "C-rich": {"Ti": -2.09, "C": 0.0}}}, "values": {"migration barrier, eV": {"r²SCAN": 2.72, "PBEsol": 2.64, "RPBE": 2.48, "optB86b-vdW": 2.71, "HSE06": 2.84}, "vacancy's formation energy, eV": {"against pure C": {"r²SCAN": 0.8, "PBEsol": 0.67, "RPBE": 0.5, "optB86b-vdW": 0.86}, "Ti-rich (where C vacancies cost nothing)": {"r²SCAN": 0.0, "PBEsol": 0.0, "RPBE": 0.0, "optB86b-vdW": 0.0}, "C-rich": {"r²SCAN": 0.8, "PBEsol": 0.67, "RPBE": 0.5, "optB86b-vdW": 0.86}}, "activation energy with equilibrium vacancies, eV": {"Ti-rich (where C vacancies cost nothing)": {"r²SCAN": 2.72, "PBEsol": 2.64, "RPBE": 2.48, "optB86b-vdW": 2.71}, "C-rich": {"r²SCAN": 3.41, "PBEsol": 3.21, "RPBE": 2.88, "optB86b-vdW": 3.48}}, "binding energy of the lowest pair, eV": {"r²SCAN": 0.1, "PBEsol": 0.09, "RPBE": 0.1, "optB86b-vdW": 0.09}, "activation energy at a fixed concentration of vacancies, eV": {"r²SCAN": 2.61, "PBEsol": 2.55, "RPBE": 2.38, "optB86b-vdW": 2.62}, "r²SCAN binding energy of a pair 5.3 Å apart, eV": 0.1, "the path's highest hop that moves the guest": {"in which": "the guest moves 2.85 Å", "its top over the lowest pair, eV": {"r²SCAN": 1.03, "PBEsol": 1.13, "RPBE": 1.06, "optB86b-vdW": 1.23}}, "directions": "That barrier is for travel in all three dimensions.", "agreement": "r²SCAN, PBEsol, RPBE and optB86b-vdW put the migration barrier from 2.48 to 2.72 eV, a spread of 9% of r²SCAN's value."}, "rates": {"about": "Each is log₁₀ of a rate in s⁻¹, as ν exp(−E/kT) with that functional's energy. ν is 17 THz, the frequency in a sine-shaped well of the limiting hop's r²SCAN height, length and mass. That leaves out the entropy and the number of equivalent hops, which can add two or more decades, and an error of 0.1 eV is 0.75 decades at 400 °C.", "one pair's passages over the highest saddle": {"100 °C": {"r²SCAN": -23.5, "PBEsol": -22.4, "RPBE": -20.2, "optB86b-vdW": -23.4}, "400 °C": {"r²SCAN": -7.1, "PBEsol": -6.5, "RPBE": -5.3, "optB86b-vdW": -7.1}, "800 °C": {"r²SCAN": 0.5, "PBEsol": 0.8, "RPBE": 1.6, "optB86b-vdW": 0.5}}}, "the lowest form, in r²SCAN": {"form": "The guest is on a site of C, 0.03 Å from its centre. Empty site: C (5.3 Å from the guest).", "guest's nearest atoms' distances, Å": {"Ti": [2.36, 2.37, 2.37, 2.37, 2.37, 2.38], "C": [3.04, 3.04, 3.05, 3.05, 3.05, 3.06, 3.06, 3.06]}, "guest's moment, μB": 0.0, "relaxation volume, Å³": 10.6, "atoms around the guest (x y z from it, Å)": "Ti 0.01 0.01 2.36; Ti 2.37 -0.02 -0.04; Ti -0.02 2.37 -0.04; Ti -0.01 -2.37 -0.03; Ti -2.37 -0.01 -0.03; Ti -0.01 -0.01 -2.38; C 0.00 -2.17 2.14; C -2.17 0.00 2.14; C 2.16 0.01 2.15; C 0.01 2.16 2.15; C 2.15 2.15 -0.01; C 2.16 -2.17 -0.03; C -2.17 2.16 -0.03; C -2.17 -2.17 -0.03; C 2.16 -0.01 -2.19; C -0.01 2.16 -2.19; C 0.00 -2.17 -2.19; C -2.17 0.00 -2.19"}, "the highest saddle, in r²SCAN": {"on a hop in which": "an atom of C moves 1.88 Å", "that atom's nearest atoms' distances, Å": {"Ti": [2.0, 2.02, 2.05], "Cu": [2.04], "C": [2.07]}, "guest's nearest atoms' distances, Å": {"C": [2.04], "Ti": [2.3, 2.33, 2.34, 2.38, 2.45, 2.45]}, "guest's Bader charge, e": -0.58, "guest's Bader volume, Å³": 13.5, "guest's moment, μB": 0.0, "relaxation volume, Å³": 15.0, "atoms around the guest (x y z from it, Å)": "C 1.41 1.33 0.63; Ti -0.26 2.29 -0.08; Ti 2.31 -0.33 -0.10; Ti -0.14 -0.20 2.33; Ti -0.15 -0.14 -2.37; Ti -2.45 -0.12 0.00; Ti -0.14 -2.45 -0.02; C 1.99 -0.04 2.07; C -0.13 2.05 -2.14; C 2.03 -0.13 -2.17; C -2.30 2.05 0.01; C 2.04 -2.34 -0.02; C -0.13 -2.26 2.16; C -2.28 -0.10 2.15; C -2.30 -0.12 -2.18; C -0.14 -2.30 -2.19; C -2.30 -2.29 -0.01"}, "path": {"about": "Energies here are r²SCAN's with the quicker settings, over form A, which is the lowest with the final ones. These hops can be repeated without end, and each round advances the guest by 1.53 Å along [1 1 0] on average.", "forms": {"A": {"energy, eV": 0.0, "form": "The guest is on a site of C, 0.03 Å from its centre. Empty site: C (5.3 Å from the guest)."}, "B": {"energy, eV": 0.2, "form": "The guest is on a site of C, 0.1 Å from its centre. Empty site: C (3.0 Å from the guest)."}, "C": {"energy, eV": 1.93, "form": "The guest is on a site of C, 0.04 Å from its centre. Empty or shared sites: C (3.0 Å from the guest), C (3.0 Å from the guest). An atom of C (2.0 Å from the guest) lies off the sites, 1.48 Å from an atom of C."}}, "hops": [{"from": "B", "to": "C", "in which": "an atom of C moves 1.88 Å", "top, eV": 2.72}, {"from": "C", "to": "B", "in which": "an atom of C moves 1.88 Å", "top, eV": 2.72}, {"from": "B", "to": "B", "in which": "the guest moves 2.85 Å", "top, eV": 1.06}]}, "run_times": ["r²SCAN relaxation of the perfect supercell, in our DFT code (128 atoms): 61 s on 16 vCPUs (AMD EPYC).", "r²SCAN single points at the full cutoff, on the fine mesh with a search for lower electronic states, and on the coarse mesh, in our DFT code, 6 runs (127 to 128 atoms): 269 to 497 s each on 32 vCPUs (AMD EPYC).", "single points in PBEsol, RPBE, optB86b-vdW, in our DFT code, 4 runs (127 to 128 atoms): 93 to 322 s each on 8 vCPUs (AMD EPYC).", "relaxations of a reference crystal or molecule in each functional, in our DFT code, 8 runs (1 to 8 atoms): 5 to 13 s each on 8 vCPUs (AMD EPYC).", "a search for forms and paths with the learned potential PET-OMat-S 1.0, which only proposes structures (127 atoms): 640 s on 8 vCPUs (AMD EPYC).", "a stretch of the search for the lowest path, which is many r²SCAN relaxations and elastic bands, in our DFT code (127 atoms): 599 s on 16 vCPUs (AMD EPYC).", "single points in HSE06, in our DFT code (127 atoms): 42 s on one H200.", "a search for single sites' forms with the learned potential PET-OMat-S 1.0, which only proposes structures, 2 runs (127 to 128 atoms): 94 to 354 s each on 4 vCPUs (AMD EPYC).", "r²SCAN relaxations of one site, in our DFT code, 2 runs (127 to 128 atoms): 42 to 51 s each on 8 vCPUs (AMD EPYC)."]}